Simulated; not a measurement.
{"formula": "Ba2CaGa3Sn4", "space_group": "P-4m2", "property": "plasma frequency and Fermi velocity", "method": {"name": "r²SCAN", "program": "The DFT code and BoltzTraP2 26.3.1", "known_error": "In our tests on 28 metals, its plasma frequencies missed the measured ones by 13% in the median and were mostly too high, most of all in the magnets Fe and FeSn, at 1.7 and 2.6 times the measured."}, "notes": ["BoltzTraP2 interpolated the bands from 1155 irreducible k-points. The sums over the Fermi surface are at 300 K, without spin–orbit coupling. The plasma frequency is Drude's, unscreened. All electrons are taken to have one mean free path λ, which isn't calculated. Correlations that make electrons heavier are left out."], "values": {"plasma_frequency_eV": 3.74, "rms_fermi_velocity_1e5_m_per_s": 5.82, "resistivity_times_mean_free_path_1e-16_ohm_m2": 22.7, "lowest_plasma_frequency_eV": 3.42, "highest_plasma_frequency_eV": 3.89, "resistivity_times_mean_free_path_along_best_axis_1e-16_ohm_m2": 21.6, "resistivity_times_mean_free_path_along_worst_axis_1e-16_ohm_m2": 23.3}, "structure": {"cell": {"a": 4.848, "c": 12.503}, "sites": [["Ba", "2g", 0, 0.5, 0.2658], ["Ca", "1a", 0, 0, 0], ["Ga", "1b", 0.5, 0.5, 0], ["Ga", "2g", 0, 0.5, 0.6252], ["Sn", "1c", 0.5, 0.5, 0.5], ["Sn", "1d", 0, 0, 0.5], ["Sn", "2g", 0, 0.5, 0.8482]], "relaxed_in": "r²SCAN", "starting_structure": "a calculated one from the Alexandria database"}, "ground_state": {"method": "r²SCAN", "program": "dft", "energy_above_hull_meV_per_atom": 136, "magnetic_order": "none"}, "notes_on_the_results": {"notes": ["The plasma frequency is 3.89 eV in the ab plane and 3.42 along c, with a root mean square of 3.74. On their own k-mesh, these sums have 0.47 states per eV and atom at the Fermi level.", "The resistivity times λ is 23.3 × 10⁻¹⁶ Ω m² in the ab plane and 21.6 along c, with a harmonic mean of 22.7."]}, "run_times": {"this_property": ["r²SCAN single point with band energies (10 atoms, 144 k-points, bands at 40 k-points): 38 s on 4 vCPUs (Intel Xeon).", "r²SCAN single point with band energies, 8 runs (10 atoms, 144 k-points): from 14 s (bands at 84 k-points) to 1.8 min (bands at 1,155 k-points) on 16 vCPUs, summing to 7.2 min.", "BoltzTraP2, band interpolation and Boltzmann transport, 5 runs (10 atoms, 7 bands): from 3 s (40 irreducible k-points) to 13 s (1,155 irreducible k-points) on 4 vCPUs (AMD EPYC), summing to 32 s.", "Together these used 2.0 vCPU-hours."]}}